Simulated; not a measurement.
{"formula": "TiFePtAl", "space_group": "F-43m", "property": "plasma frequency and Fermi velocity", "method": {"name": "r²SCAN", "program": "The DFT code and BoltzTraP2 26.3.1", "known_error": "In our tests on 28 metals, its plasma frequencies missed the measured ones by 13% in the median and were mostly too high, most of all in the magnets Fe and FeSn, at 1.7 and 2.6 times the measured."}, "notes": ["BoltzTraP2 interpolated the bands from 432 irreducible k-points. The sums over the Fermi surface are at 300 K, without spin–orbit coupling, averaged over magnetic domains. The plasma frequency is Drude's, unscreened. All electrons are taken to have one mean free path λ, which isn't calculated. Correlations that make electrons heavier are left out.", "These are the figures of the magnetic order that is given, and can change much with that order.", "The remaining notes are on the crystal's structure and ground state.", "r²SCAN can give a metal moments that are too large, or that the real one lacks, and can choose the wrong order."], "values": {"plasma_frequency_eV": 3.17, "rms_fermi_velocity_1e5_m_per_s": 4.19, "resistivity_times_mean_free_path_1e-16_ohm_m2": 21.2}, "structure": {"cell": {"a": 6.058}, "sites": [["Ti", "4a", 0, 0, 0], ["Fe", "4c", 0.25, 0.25, 0.25], ["Pt", "4d", 0.75, 0.75, 0.75], ["Al", "4b", 0.5, 0.5, 0.5]], "relaxed_in": "r²SCAN", "starting_structure": "a calculated one from the Open Quantum Materials Database"}, "ground_state": {"method": "r²SCAN", "program": "dft", "energy_above_hull_meV_per_atom": 0, "magnetic_order": "antiferromagnetic"}, "notes_on_the_results": {"notes": ["On their own k-mesh, these sums have 0.30 states per eV and atom at the Fermi level."]}, "run_times": {"this_property": ["r²SCAN single point with band energies, 5 runs (8 atoms, 768 k-points, spin-polarised): from 18 s (bands at 75 k-points) to 25 s (bands at 320 k-points) on 16 vCPUs (AMD EPYC), summing to 1.8 min.", "BoltzTraP2, band interpolation and Boltzmann transport, 3 runs (8 atoms, 10 bands): from 4 s (75 irreducible k-points) to 8 s (432 irreducible k-points) on 4 vCPUs (AMD EPYC), summing to 18 s.", "Together these used 30 vCPU-minutes."]}}